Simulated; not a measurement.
{"formula": "SrGaH5", "space_group": "Pnma", "property": "large polarons", "method": {"name": "r²SCAN, by Fröhlich's model and Feynman's solution of it, from the band masses, the Born charges and the vibrations at Γ", "program": "dft", "known_error": "In our tests on six simple semiconductors and halides, the electrons' coupling lay within 20% of the value that follows from measurements in five (listed by Devreese, arXiv:cond-mat/0004497) and was half of it in CuCl (whose measured phonon we took from memory), and holes, edges of d or f bands and compounds of Pb, Bi or Po weren't tested."}, "notes": ["Masses are in electron masses, at the polar phonons' energy from each band edge, and α is the Fröhlich coupling. The model leaves out short-range forces, which can trap a carrier whatever its α.", "Here k is in the reciprocal vectors of the cell that is given.", "The remaining notes are on the crystal's structure and ground state.", "The gap in r²SCAN is typically 20 to 30% too narrow, by our tests."], "structure": {"cell": {"a": 8.53, "b": 4.708, "c": 8.775}, "sites": [["Sr", "4c", 0.0065, 0.25, 0.1839], ["Ga", "4c", 0.1647, 0.25, 0.5835], ["H", "4c", 0.023, 0.25, 0.9118], ["H", "4c", 0.2159, 0.25, 0.41], ["H", "4c", 0.479, 0.25, 0.9028], ["H", "8d", 0.2253, 0.5235, 0.6691]], "relaxed_in": "r²SCAN", "starting_structure": "a calculated one from the Materials Project"}, "values": {"electron_frohlich_coupling": 2.5, "electron_polaron_binding_meV": 162, "electron_polaron_mass_m_e": 1.4, "hole_frohlich_coupling": 5.6, "hole_polaron_binding_meV": null, "hole_polaron_mass_m_e": null, "mean_longitudinal_polar_phonon_meV": 61}, "ground_state": {"method": "r²SCAN", "program": "dft", "energy_above_hull_meV_per_atom": 24, "magnetic_order": "none"}, "notes_on_the_results": {"notes": ["ε∞ is 3.67 and ε₀ is too large to be sure of, and 1/ε∞ − 1/ε₀, as a mean over directions, is 0.171. The longitudinal polar modes that screen most lie between 12 and 126 meV. One mean stands for them only roughly.", "Electrons, at Γ: the conductivity mass is 0.73, and α uses ⟨√m⟩² = 0.80. Summed over the polar modes, α is 2.50, and with a mean phonon of 63 meV the length √(ħ/2mω) is 8.7 Å. The polaron is bound by 162 meV, and its mass is 1.4. With the band's anisotropy, the coupling adds to the polaron's mass, to first order, as α = 3.10 would in a round band. By direction and band, the masses run from about 0.41 to 2.8 or more, so one mass stands for them only roughly.", "Holes, at a point near k = (0, 0.33, 0.08): the conductivity mass is 4.1, and α uses ⟨√m⟩² = 4.2. Summed over the polar modes, α is 5.60, and with a mean phonon of 63 meV the length √(ħ/2mω) is 3.8 Å. The polaron is bound by 393 meV, and its mass is 47. With the band's anisotropy, the coupling adds to the polaron's mass, to first order, as α = 8.75 would in a round band. By direction and band, the masses run from about 1.1 to 13 or more, so one mass stands for them only roughly. The polaron's binding and mass count as no value, since so strongly coupled a carrier may well trap itself and hop, which a large polaron's model doesn't describe. Many carriers would lie further from the edge than the band was followed, so the conductivity mass and the polaron's mass are rough.", "Each band within 0.12 eV of an edge is calculated out to 0.4 Å⁻¹ from it, and interpolated smoothly between the calculated directions. The conductivity mass is from the carriers' mean squared speed in those bands, by Boltzmann's weights. Their kT is set to two fifths of the phonons' energy, so that a parabolic band's current would be carried at that energy.", "For the coupling and the range of masses, a band is taken as a parabola in each direction, which understates α and the polaron's mass where it flattens further out. Where it doesn't reach the phonons' energy, the parabola is fitted where it comes nearest to that, and is rough. In the coupling, a split-off band counts by its Boltzmann factor at 300 K, or is left out if it's over 0.04 eV away and flat in some direction. A polaron's mass is the conductivity mass times the factor that Feynman's whole solution gives for the ellipsoid that best fits its band."]}, "run_times": {"this_property": ["r²SCAN DFPT Γ-point phonons, permittivity and Born charges with their ground state (28 atoms, 24 k-points, further k-points of its own for the field's response): 30 s on 16 vCPUs (AMD EPYC).", "r²SCAN single point with band energies, 2 runs (28 atoms, 24 k-points): 11 s (bands at 56 k-points) and 13 s (bands at 204 k-points) on 16 vCPUs (AMD EPYC).", "r²SCAN single point with band energies (28 atoms, 24 k-points, bands at 1 k-point): 7 s on 4 vCPUs (Intel Xeon 6975P-C).", "Together these used 15 vCPU-minutes."]}}